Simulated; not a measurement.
{"material": "amorphous SiO₂/largely crystalline HfO₂ with an oxide layer of 50% Mg and 50% W", "family": "dipole layers between amorphous silica and largely crystalline hafnia", "design": {"dopant": "Mg", "codopant": "W", "share": 50}, "added_cations_1e14_per_cm2": {"Mg": 3.63, "W": 3.63}, "method": "Learned potentials made this structure. NEP89 quenched the two films, and PET-MAD relaxed them, and then, with every mass set to 25 u, melted the middle of the stack at 5000 K, held it at 3200 K for 4.5 ps, cooled it to 1400 K in 9 ps and then to 100 K, and relaxed it. r²SCAN at 500 eV (PAW, Γ point, dipole correction) then relaxed it for up to 12 steps, towards 0.12 eV/Å. Atoms tagged 0 stayed where the potentials put them, and those tagged 2 moved as one body. The undoped stacks' and crystalline oxides' values were calculated beforehand in the DFT code, with the same PAW files. A threshold shift is the vacuum step of a blank, which is the same stack with a layer of HfO₂, less this stack's.", "check_against_measurements": "This method missed its check: for six elements, differences between mean shifts were 0.32 V off, where 0.25 was allowed and predicting no change gives 0.44. That supports a large change's direction, and not its size. The other quantities are unchecked. No measured shift was compared for W.", "limits": "There is no silicon channel, gate metal or fixed charge, and the layer was put at the interface by hand. The potentials have no explicit long-range electrostatics. PET-MAD's energies favour large dipoles more than r²SCAN's do, so it probably exaggerates differences between layers. The slab's free faces can set its gap. The melt's height is fixed by an assumed volume for each oxide, which the added thickness mostly repeats.", "note": "This is one small glass. Its step scatters from glass to glass by 0.6 to 1.2 V, depending on the layer, so only the mean of many is a prediction. A state's shares are as the DFT code divides it among the atoms, and another division would give other shares.", "zero_of_the_shifts": "The blank only adds HfO₂ to HfO₂, which should shift nothing, yet its vacuum step lies 0.26 ± 0.05 V from that of the stack with no layer, for an unknown cause. So the zero of these shifts is unsure by about that much, and those from the blank were mostly more negative than the measured ones. This layer's mean shift is negative from the blank and positive from the stack with no layer, so the calculation doesn't show which way it moves a threshold.", "threshold_shift_of_all_cells_V": {"mean": -0.218, "standard_error": 0.084, "cells": 128, "mean_from_the_stack_with_no_layer": 0.047}, "r2SCAN": {"vacuum_step_hafnia_less_silica_eV": -0.62, "slab_gap_eV": 2.825, "highest_filled_state_shares": {"O": 0.95, "Si": 0.0, "Hf": 0.05, "W": 0.0, "Mg": 0.0}, "lowest_empty_state_shares": {"O": 0.38, "Si": 0.0, "Hf": 0.04, "W": 0.58, "Mg": 0.0}, "threshold_shift_V": -0.719, "largest_force_left_eV_per_angstrom": 0.085, "dopants": {"Mg": {"effective_coordination_number": 3.88, "oxygen_bond_angstrom": 1.99, "share_of_its_oxygens_on_Si": 0.31, "share_of_its_oxygens_on_Hf": 0.38}, "W": {"effective_coordination_number": 4.43, "oxygen_bond_angstrom": 1.831, "share_of_its_oxygens_on_Si": 0.0, "share_of_its_oxygens_on_Hf": 0.65}}, "Si_O_Si_bridges": 47, "oxygens_on_one_Si": 2, "O_O_bonds": 0}, "structure_from_the_learned_potentials": {"cell_angstrom": [10.5, 10.5, 30.0], "elements": "O Si O O O O Si O O O Si O O O Si O O Si O Si O Si O O O Si O Si Si O Si Si O O O O Si O O O O O Si O O O O O Si Si Si Si O O O O O O O O Si O O Si Si Si O O Si O Si O Hf O O O Hf Hf Hf O O O Hf Hf O O O Hf Hf O O Hf O O O O Hf O O Hf Hf Hf O O O O O O Hf O Hf O O O O O Hf O Hf Hf O Hf O Hf O O O O O O Hf O Hf O O O O O Hf Hf O O O O W O O O O W O W Mg Mg O Mg O O W O O O O O Mg O O O", "tags": "101011110110010110111010100010111101110000100001001010100100000101101100222222211122122112121111122112221122211121212121212121212211221212111211111111111111111111111111", "positions_angstrom": [[7.984, 1.27, 13.649], [9.276, 6.598, 9.033], [1.442, 10.244, 10.641], [2.996, 5.014, 5.316], [10.13, 0.149, 12.548], [9.474, 6.164, 12.801], [2.518, 5.467, 12.224], [10.352, 8.282, 11.493], [1.563, 6.036, 7.047], [8.449, 6.372, 10.386], [10.463, 9.833, 11.142], [9.256, 2.443, 7.6], [2.486, 1.594, 9.04], [6.966, 0.097, 11.412], [8.118, 1.306, 7.489], [6.193, 7.551, 18.997], [4.171, 5.544, 12.352], [5.619, 5.34, 8.587], [3.86, 0.825, 11.216], [2.82, 0.365, 10.05], [1.503, 4.539, 18.843], [3.418, 9.474, 7.57], [2.869, 2.009, 13.276], [8.483, 7.932, 8.514], [4.978, 3.177, 11.838], [4.455, 5.193, 6.018], [5.246, 6.572, 5.656], [1.819, 4.564, 6.383], [6.759, 0.19, 13.027], [4.248, 5.209, 7.676], [4.247, 1.837, 12.4], [0.77, 3.925, 10.453], [9.833, 2.355, 17.074], [1.984, 4.988, 10.736], [0.328, 7.123, 8.979], [7.099, 4.903, 12.03], [0.159, 7.333, 12.808], [1.248, 2.614, 11.31], [0.644, 3.569, 8.887], [4.739, 2.2, 7.733], [10.146, 8.079, 6.605], [4.772, 8.794, 6.994], [8.656, 5.391, 11.638], [6.522, 4.073, 8.068], [7.016, 1.912, 6.455], [3.622, 9.763, 9.172], [6.17, 6.789, 8.114], [8.696, 1.98, 11.282], [5.922, 2.996, 6.977], [5.887, 7.631, 6.741], [8.019, 0.796, 10.339], [8.675, 8.676, 7.089], [5.432, 1.183, 13.375], [8.685, 10.321, 7.138], [9.29, 10.295, 10.086], [0.257, 4.085, 6.28], [2.465, 3.141, 6.904], [9.804, 4.352, 11.056], [2.119, 8.528, 7.423], [7.323, 1.287, 8.904], [10.026, 3.853, 7.733], [3.101, 0.407, 6.837], [5.366, 3.873, 5.717], [5.464, 4.731, 11.667], [0.922, 7.451, 7.486], [9.355, 1.566, 12.727], [1.907, 4.346, 13.261], [9.201, 5.213, 8.134], [1.492, 2.829, 12.912], [5.365, 5.234, 10.145], [3.167, 1.871, 7.585], [7.318, 8.254, 6.251], [9.649, 2.496, 23.155], [8.294, 9.499, 24.615], [3.043, 5.995, 24.625], [8.294, 5.995, 24.617], [9.662, 5.994, 23.148], [6.992, 4.243, 24.254], [9.662, 9.497, 23.146], [2.266, 6.419, 16.202], [1.614, 9.919, 20.494], [4.149, 9.477, 21.018], [1.747, 7.745, 24.255], [6.999, 7.746, 24.246], [6.33, 4.702, 17.73], [8.235, 0.759, 22.665], [5.844, 2.498, 24.683], [5.557, 2.591, 18.418], [7.955, 7.87, 20.521], [2.986, 4.238, 22.674], [9.345, 0.303, 18.93], [1.739, 0.747, 24.262], [4.202, 5.807, 20.935], [10.364, 6.008, 17.212], [6.427, 6.726, 15.529], [2.892, 2.55, 16.958], [5.583, 9.485, 19.023], [0.591, 2.496, 24.684], [5.514, 4.243, 22.87], [2.774, 4.696, 17.2], [2.738, 4.186, 20.552], [4.409, 5.996, 23.152], [0.266, 4.243, 22.872], [5.854, 6.001, 24.675], [1.337, 7.764, 18.826], [1.646, 2.16, 20.438], [2.998, 7.748, 22.671], [5.513, 0.75, 22.87], [4.397, 2.497, 23.162], [9.509, 5.898, 20.999], [10.395, 0.753, 20.537], [1.719, 6.164, 20.766], [5.855, 9.494, 24.676], [4.079, 4.0, 18.861], [5.524, 7.747, 22.858], [6.947, 9.527, 20.42], [6.992, 0.748, 24.254], [4.104, 2.622, 21.083], [4.409, 9.497, 23.154], [10.384, 9.247, 18.1], [3.035, 2.498, 24.643], [0.216, 6.129, 19.393], [8.236, 4.237, 22.666], [5.414, 5.79, 19.338], [0.602, 5.999, 24.679], [9.588, 9.445, 21.113], [3.043, 9.499, 24.626], [0.956, 3.889, 16.237], [0.265, 0.75, 22.871], [2.984, 0.759, 22.676], [2.593, 8.109, 20.506], [4.428, 4.745, 15.944], [1.741, 4.243, 24.261], [8.286, 2.498, 24.634], [1.712, 6.808, 12.564], [0.276, 7.746, 22.862], [4.225, 8.449, 16.082], [8.249, 7.748, 22.661], [3.199, 0.87, 20.566], [8.227, 4.129, 20.605], [9.258, 7.742, 18.982], [0.601, 9.493, 24.678], [9.491, 2.522, 21.037], [6.565, 9.809, 17.349], [1.2, 1.874, 16.775], [9.423, 9.79, 16.503], [3.61, 8.733, 18.722], [4.629, 0.911, 19.029], [7.041, 5.812, 20.563], [9.729, 4.359, 17.023], [0.092, 8.122, 14.139], [6.202, 5.029, 15.884], [0.294, 9.627, 15.128], [8.122, 0.587, 17.335], [1.5, 8.989, 16.652], [6.581, 2.113, 14.91], [6.797, 3.007, 19.812], [6.655, 2.021, 16.838], [2.906, 7.88, 17.085], [1.208, 0.668, 18.087], [6.413, 3.952, 14.474], [10.451, 2.522, 13.472], [6.682, 9.482, 13.999], [9.229, 4.416, 18.799], [6.209, 8.726, 15.717], [8.33, 4.589, 15.994], [3.725, 6.357, 18.131], [1.175, 0.926, 15.315]]}, "structure_after_r2SCAN": {"cell_angstrom": [10.5, 10.5, 30.0], "elements": "O Si O O O O Si O O O Si O O O Si O O Si O Si O Si O O O Si O Si Si O Si Si O O O O Si O O O O O Si O O O O O Si Si Si Si O O O O O O O O Si O O Si Si Si O O Si O Si O Hf O O O Hf Hf Hf O O O Hf Hf O O O Hf Hf O O Hf O O O O Hf O O Hf Hf Hf O O O O O O Hf O Hf O O O O O Hf O Hf Hf O Hf O Hf O O O O O O Hf O Hf O O O O O Hf Hf O O O O W O O O O W O W Mg Mg O Mg O O W O O O O O Mg O O O", "tags": "101011110110010110111010100010111101110000100001001010100100000101101100222222211122122112121111122112221122211121212121212121212211221212111211111111111111111111111111", "positions_angstrom": [[7.97, 1.29, 13.637], [9.276, 6.598, 9.033], [1.436, 10.245, 10.629], [2.996, 5.014, 5.316], [10.124, 0.177, 12.528], [9.456, 6.182, 12.788], [2.495, 5.488, 12.222], [10.34, 8.294, 11.48], [1.563, 6.036, 7.047], [8.438, 6.376, 10.375], [10.454, 9.845, 11.137], [9.256, 2.443, 7.6], [2.486, 1.594, 9.04], [6.956, 0.118, 11.411], [8.118, 1.306, 7.489], [6.154, 7.625, 19.0], [4.148, 5.561, 12.341], [5.619, 5.34, 8.587], [3.85, 0.83, 11.215], [2.815, 0.366, 10.051], [1.493, 4.619, 18.848], [3.418, 9.474, 7.57], [2.856, 2.025, 13.267], [8.483, 7.932, 8.514], [4.949, 3.192, 11.82], [4.455, 5.193, 6.018], [5.246, 6.572, 5.656], [1.819, 4.564, 6.383], [6.743, 0.215, 13.025], [4.248, 5.209, 7.676], [4.23, 1.854, 12.394], [0.757, 3.937, 10.455], [9.854, 2.415, 17.086], [1.965, 5.005, 10.732], [0.328, 7.123, 8.979], [7.08, 4.914, 12.01], [0.135, 7.356, 12.809], [1.236, 2.625, 11.306], [0.644, 3.569, 8.887], [4.739, 2.2, 7.733], [10.146, 8.079, 6.605], [4.772, 8.794, 6.994], [8.639, 5.401, 11.633], [6.522, 4.073, 8.068], [7.016, 1.912, 6.455], [3.622, 9.763, 9.172], [6.17, 6.789, 8.114], [8.683, 1.997, 11.272], [5.922, 2.996, 6.977], [5.887, 7.631, 6.741], [8.012, 0.806, 10.342], [8.675, 8.676, 7.089], [5.423, 1.215, 13.362], [8.685, 10.321, 7.138], [9.283, 10.309, 10.078], [0.257, 4.085, 6.28], [2.465, 3.141, 6.904], [9.79, 4.36, 11.048], [2.119, 8.528, 7.423], [7.323, 1.287, 8.904], [10.026, 3.853, 7.733], [3.101, 0.407, 6.837], [5.366, 3.873, 5.717], [5.442, 4.746, 11.667], [0.922, 7.451, 7.486], [9.339, 1.586, 12.719], [1.885, 4.36, 13.249], [9.201, 5.213, 8.134], [1.475, 2.841, 12.909], [5.345, 5.239, 10.137], [3.167, 1.871, 7.585], [7.318, 8.254, 6.251], [9.581, 2.575, 23.17], [8.226, 9.579, 24.631], [2.975, 6.074, 24.641], [8.226, 6.074, 24.632], [9.594, 6.074, 23.164], [6.924, 4.322, 24.27], [9.594, 9.576, 23.162], [2.284, 6.476, 16.188], [1.556, 9.988, 20.494], [4.096, 9.557, 21.028], [1.679, 7.824, 24.27], [6.931, 7.825, 24.262], [6.345, 4.794, 17.739], [8.167, 0.839, 22.68], [5.776, 2.577, 24.698], [5.534, 2.664, 18.427], [7.933, 7.972, 20.53], [2.918, 4.317, 22.689], [9.359, 0.381, 18.925], [1.671, 0.827, 24.278], [4.174, 5.868, 20.943], [10.353, 6.088, 17.201], [6.45, 6.773, 15.51], [2.886, 2.621, 16.948], [5.552, 9.562, 19.017], [0.524, 2.575, 24.7], [5.446, 4.322, 22.886], [2.775, 4.765, 17.205], [2.714, 4.263, 20.559], [4.342, 6.075, 23.168], [0.198, 4.322, 22.887], [5.786, 6.08, 24.69], [1.32, 7.835, 18.816], [1.598, 2.228, 20.42], [2.93, 7.827, 22.686], [5.445, 0.829, 22.886], [4.329, 2.576, 23.177], [9.483, 5.966, 21.008], [10.339, 0.827, 20.569], [1.677, 6.254, 20.775], [5.787, 9.573, 24.692], [4.073, 4.074, 18.861], [5.456, 7.826, 22.874], [6.908, 9.614, 20.413], [6.924, 0.828, 24.269], [4.045, 2.696, 21.093], [4.341, 9.576, 23.17], [10.386, 9.319, 18.093], [2.967, 2.578, 24.658], [0.193, 6.21, 19.402], [8.168, 4.316, 22.682], [5.405, 5.858, 19.358], [0.534, 6.078, 24.694], [9.523, 9.511, 21.123], [2.975, 9.578, 24.642], [0.961, 3.959, 16.239], [0.198, 0.829, 22.887], [2.916, 0.838, 22.691], [2.558, 8.192, 20.506], [4.45, 4.804, 15.978], [1.673, 4.322, 24.277], [8.218, 2.577, 24.649], [1.686, 6.824, 12.567], [0.208, 7.826, 22.877], [4.222, 8.508, 16.096], [8.181, 7.827, 22.676], [3.153, 0.946, 20.578], [8.209, 4.221, 20.619], [9.246, 7.826, 18.992], [0.534, 9.572, 24.693], [9.434, 2.598, 21.051], [6.553, 9.879, 17.352], [1.2, 1.924, 16.759], [9.419, 9.852, 16.5], [3.582, 8.82, 18.721], [4.617, 0.992, 19.053], [7.018, 5.904, 20.574], [9.749, 4.431, 17.034], [0.058, 8.163, 14.128], [6.227, 5.082, 15.896], [0.29, 9.666, 15.128], [8.118, 0.645, 17.341], [1.487, 9.025, 16.631], [6.571, 2.155, 14.918], [6.755, 3.126, 19.821], [6.645, 2.093, 16.848], [2.899, 7.938, 17.094], [1.248, 0.697, 18.044], [6.411, 3.996, 14.478], [10.428, 2.549, 13.457], [6.659, 9.511, 14.001], [9.237, 4.474, 18.808], [6.207, 8.762, 15.735], [8.347, 4.629, 15.991], [3.686, 6.433, 18.167], [1.175, 0.984, 15.284]]}, "run_times": ["melt and quench of 2 cells with the learned potential PET-MAD, 64 runs (168 atoms): 2,163 to 6,279 s each on 4 vCPUs (AMD EPYC, Intel Xeon).", "r²SCAN relaxation, 128 runs (168 atoms): 108 to 1,215 s each on 16 vCPUs (AMD EPYC, Intel Xeon).", "HSE06 single point, 4 runs (168 atoms): 489 to 774 s each on 16 vCPUs (AMD EPYC)."]}